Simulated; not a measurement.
{"material": "amorphous SiO₂/largely crystalline HfO₂ with an oxide layer of 75% Ac and 25% Ce", "family": "dipole layers between amorphous silica and largely crystalline hafnia", "design": {"dopant": "Ac", "codopant": "Ce", "share": 25}, "added_cations_1e14_per_cm2": {"Ac": 5.44, "Ce": 1.81}, "method": "Learned potentials made this structure. NEP89 quenched the two films, and PET-MAD relaxed them, and then, with every mass set to 25 u, melted the middle of the stack at 5000 K, held it at 3200 K for 4.5 ps, cooled it to 1400 K in 9 ps and then to 100 K, and relaxed it. r²SCAN at 500 eV (PAW, Γ point, dipole correction) then relaxed it for up to 12 steps, towards 0.12 eV/Å. Atoms tagged 0 stayed where the potentials put them, and those tagged 2 moved as one body. The undoped stacks' and crystalline oxides' values were calculated beforehand in the DFT code, with the same PAW files. A threshold shift is the vacuum step of a blank, which is the same stack with a layer of HfO₂, less this stack's.", "check_against_measurements": "This method missed its check: for six elements, differences between mean shifts were 0.32 V off, where 0.25 was allowed and predicting no change gives 0.44. That supports a large change's direction, and not its size. The other quantities are unchecked. No measured shift was compared for Ac. No measured shift was compared for Ce.", "limits": "There is no silicon channel, gate metal or fixed charge, and the layer was put at the interface by hand. The potentials have no explicit long-range electrostatics. PET-MAD's energies favour large dipoles more than r²SCAN's do, so it probably exaggerates differences between layers. The slab's free faces can set its gap. The melt's height is fixed by an assumed volume for each oxide, which the added thickness mostly repeats.", "note": "This is one small glass. Its step scatters from glass to glass by 0.6 to 1.2 V, depending on the layer, so only the mean of many is a prediction. A state's shares are as the DFT code divides it among the atoms, and another division would give other shares.", "zero_of_the_shifts": "The blank only adds HfO₂ to HfO₂, which should shift nothing, yet its vacuum step lies 0.26 ± 0.05 V from that of the stack with no layer, for an unknown cause. So the zero of these shifts is unsure by about that much, and those from the blank were mostly more negative than the measured ones.", "threshold_shift_of_all_cells_V": {"mean": -0.518, "standard_error": 0.067, "cells": 126, "mean_from_the_stack_with_no_layer": -0.249}, "r2SCAN": {"vacuum_step_hafnia_less_silica_eV": 0.364, "slab_gap_eV": 1.493, "highest_filled_state_shares": {"O": 0.86, "Si": 0.0, "Hf": 0.02, "Ce": 0.01, "Ac": 0.11}, "lowest_empty_state_shares": {"O": 0.05, "Si": 0.0, "Hf": 0.0, "Ce": 0.94, "Ac": 0.0}, "threshold_shift_V": -1.952, "largest_force_left_eV_per_angstrom": 0.305, "dopants": {"Ac": {"effective_coordination_number": 4.9, "oxygen_bond_angstrom": 2.496, "share_of_its_oxygens_on_Si": 0.43, "share_of_its_oxygens_on_Hf": 0.43}, "Ce": {"effective_coordination_number": 4.34, "oxygen_bond_angstrom": 2.189, "share_of_its_oxygens_on_Si": 0.11, "share_of_its_oxygens_on_Hf": 0.67}}, "Si_O_Si_bridges": 41, "oxygens_on_one_Si": 13, "O_O_bonds": 0}, "structure_from_the_learned_potentials": {"cell_angstrom": [10.5, 10.5, 30.0], "elements": "O Si O O Si O O O O O O O Si Si O O Si Si O O Si O O O O O O Si Si O Si Si O Si Si Si O Si O O O Si Si O O O O O Si Si O O Si Si O O O O O O Si O O O O Si O O O O Si O O O O Hf O O Hf O O O O O O O Hf O O O O O O Hf O O O O Hf O O O Hf Hf O O Hf Hf O O O O O O O O Hf O Hf O Hf Hf O Hf O Hf O Hf O Hf Hf O Hf O O Hf O Hf Hf O O Hf O Hf O Ce Ac O O O O Ac O O O O Ce Ac O O Ac Ac O Ac O", "tags": "111010100010011100000100100111111011000101011111000100100001010010110010122222112211112221212122112212111122211111121222122221212111212122211211111111111111111111111", "positions_angstrom": [[4.691, 5.018, 10.375], [7.959, 7.319, 17.996], [10.247, 1.528, 11.359], [10.174, 3.996, 5.303], [7.772, 3.97, 12.701], [6.128, 1.006, 5.781], [6.296, 9.471, 11.558], [4.032, 7.667, 8.404], [0.287, 7.834, 7.619], [8.171, 8.088, 7.968], [6.742, 4.336, 16.982], [9.475, 1.37, 5.694], [5.433, 10.312, 6.675], [3.626, 4.146, 9.58], [9.96, 8.596, 9.943], [7.989, 2.757, 11.666], [9.619, 8.668, 8.368], [2.504, 10.096, 6.937], [2.319, 4.42, 5.681], [2.261, 8.677, 6.135], [0.765, 8.012, 6.074], [6.895, 7.194, 9.986], [1.303, 0.606, 6.564], [10.314, 9.224, 5.464], [8.102, 7.848, 12.223], [5.412, 8.695, 6.358], [7.575, 3.194, 5.605], [3.149, 4.862, 14.465], [4.994, 10.444, 11.21], [5.547, 1.189, 10.256], [6.686, 7.898, 11.429], [9.121, 2.353, 10.544], [0.056, 6.93, 11.842], [4.936, 7.294, 7.1], [5.024, 5.373, 11.988], [9.121, 6.571, 12.538], [6.409, 2.52, 7.907], [6.594, 1.3, 8.968], [6.242, 6.45, 7.547], [2.706, 3.171, 10.304], [8.523, 5.543, 8.527], [0.674, 8.175, 10.972], [10.264, 0.127, 6.348], [8.12, 1.462, 9.532], [3.714, 5.14, 12.874], [4.09, 0.488, 12.418], [5.52, 6.926, 12.078], [8.218, 7.201, 16.445], [9.132, 2.937, 6.011], [0.816, 5.0, 5.935], [6.099, 10.469, 8.158], [2.005, 7.708, 10.12], [6.217, 2.586, 6.282], [9.75, 4.507, 8.4], [9.03, 6.365, 14.096], [9.269, 3.171, 7.615], [0.504, 5.069, 7.533], [4.152, 6.164, 6.224], [0.719, 6.55, 5.371], [4.078, 9.308, 10.478], [3.755, 4.588, 6.454], [2.358, 3.427, 14.361], [2.544, 9.824, 8.529], [3.454, 4.271, 8.018], [6.426, 6.822, 18.277], [7.463, 6.754, 8.54], [6.177, 4.445, 12.61], [8.523, 5.206, 11.916], [3.888, 0.28, 6.534], [4.923, 3.544, 5.956], [3.154, 8.605, 9.391], [9.679, 10.195, 7.811], [1.479, 7.723, 20.776], [2.797, 2.506, 22.677], [0.071, 2.498, 22.872], [4.201, 7.748, 23.167], [2.829, 0.749, 24.628], [8.081, 0.75, 24.628], [10.451, 4.233, 19.232], [8.546, 8.678, 18.74], [0.065, 5.995, 22.876], [8.075, 4.249, 24.643], [3.797, 2.619, 18.857], [9.078, 2.543, 19.131], [0.766, 9.61, 19.253], [6.19, 9.539, 19.04], [9.448, 4.245, 23.168], [2.825, 4.247, 24.638], [0.39, 0.743, 24.687], [3.93, 6.145, 18.987], [2.788, 5.992, 22.68], [3.92, 4.279, 21.029], [8.038, 5.992, 22.682], [7.791, 6.0, 20.686], [8.047, 2.508, 22.682], [0.071, 9.493, 22.868], [9.117, 0.567, 20.853], [3.93, 7.754, 21.086], [1.538, 2.497, 24.26], [8.077, 7.746, 24.633], [8.871, 6.182, 18.881], [5.636, 7.752, 24.697], [4.982, 7.898, 19.396], [0.168, 9.667, 16.318], [10.058, 4.115, 17.167], [9.199, 4.399, 20.957], [4.201, 4.249, 23.167], [6.789, 2.501, 24.264], [5.317, 9.497, 22.875], [1.398, 4.259, 20.764], [1.427, 0.923, 20.845], [6.675, 4.362, 20.334], [9.19, 7.729, 21.036], [3.92, 0.797, 20.9], [0.283, 8.655, 14.558], [0.386, 7.746, 24.692], [7.612, 2.467, 20.511], [5.641, 0.749, 24.69], [9.453, 7.744, 23.164], [5.634, 4.249, 24.696], [7.627, 9.483, 20.555], [4.206, 0.751, 23.163], [2.825, 7.746, 24.635], [6.785, 5.998, 24.267], [5.322, 2.502, 22.874], [0.004, 0.983, 19.396], [5.314, 6.0, 22.881], [2.418, 9.595, 20.616], [2.795, 9.496, 22.679], [2.591, 5.937, 20.55], [0.011, 7.719, 19.378], [0.217, 7.951, 17.315], [1.537, 9.493, 24.259], [9.052, 0.137, 15.157], [8.047, 9.496, 22.68], [2.659, 2.628, 20.565], [0.383, 4.244, 24.694], [9.458, 0.745, 23.162], [6.787, 9.498, 24.261], [6.482, 2.255, 18.749], [1.032, 5.963, 18.979], [1.533, 5.993, 24.264], [6.584, 7.667, 20.77], [5.056, 0.742, 19.041], [1.214, 2.604, 18.924], [5.32, 4.286, 18.489], [2.571, 1.793, 16.625], [8.067, 3.652, 14.237], [0.936, 0.827, 13.981], [4.332, 4.722, 15.546], [4.574, 0.877, 17.115], [2.935, 8.64, 14.248], [4.867, 7.781, 14.911], [2.199, 6.158, 14.717], [1.084, 9.364, 11.958], [9.866, 3.71, 9.861], [9.832, 10.254, 13.295], [8.365, 2.54, 16.543], [2.103, 10.006, 16.104], [10.384, 0.908, 17.345], [6.38, 6.118, 15.215], [2.084, 1.964, 12.351], [6.607, 0.758, 20.797], [0.028, 6.096, 15.851], [3.642, 9.43, 19.042]]}, "structure_after_r2SCAN": {"cell_angstrom": [10.5, 10.5, 30.0], "elements": "O Si O O Si O O O O O O O Si Si O O Si Si O O Si O O O O O O Si Si O Si Si O Si Si Si O Si O O O Si Si O O O O O Si Si O O Si Si O O O O O O Si O O O O Si O O O O Si O O O O Hf O O Hf O O O O O O O Hf O O O O O O Hf O O O O Hf O O O Hf Hf O O Hf Hf O O O O O O O O Hf O Hf O Hf Hf O Hf O Hf O Hf O Hf Hf O Hf O O Hf O Hf Hf O O Hf O Hf O Ce Ac O O O O Ac O O O O Ce Ac O O Ac Ac O Ac O", "tags": "111010100010011100000100100111111011000101011111000100100001010010110010122222112211112221212122112212111122211111121222122221212111212122211211111111111111111111111", "positions_angstrom": [[4.494, 5.384, 10.272], [8.079, 8.077, 17.782], [10.338, 1.474, 11.154], [10.174, 3.996, 5.303], [7.638, 4.07, 12.56], [6.128, 1.006, 5.781], [6.351, 9.521, 11.506], [4.032, 7.667, 8.404], [0.287, 7.834, 7.619], [8.171, 8.088, 7.968], [6.794, 5.066, 16.93], [9.475, 1.37, 5.694], [5.433, 10.312, 6.675], [3.392, 4.48, 9.584], [9.967, 8.603, 9.929], [8.21, 2.762, 11.792], [9.619, 8.668, 8.368], [2.504, 10.096, 6.937], [2.319, 4.42, 5.681], [2.261, 8.677, 6.135], [0.765, 8.012, 6.074], [6.916, 7.23, 9.975], [1.303, 0.606, 6.564], [10.314, 9.224, 5.464], [8.214, 7.957, 12.187], [5.412, 8.695, 6.358], [7.575, 3.194, 5.605], [3.144, 5.183, 14.382], [5.013, 10.455, 11.189], [5.527, 1.2, 10.225], [6.786, 7.959, 11.413], [9.169, 2.368, 10.526], [0.093, 6.894, 11.748], [4.936, 7.294, 7.1], [5.048, 5.485, 11.848], [9.173, 6.61, 12.495], [6.409, 2.52, 7.907], [6.594, 1.3, 8.968], [6.242, 6.45, 7.547], [2.339, 3.698, 10.372], [8.523, 5.543, 8.527], [0.698, 8.188, 10.953], [10.264, 0.127, 6.348], [8.096, 1.501, 9.564], [3.843, 5.315, 12.852], [4.101, 0.518, 12.372], [5.722, 6.946, 12.143], [8.292, 7.902, 16.227], [9.132, 2.937, 6.011], [0.816, 5.0, 5.935], [6.099, 10.469, 8.158], [2.013, 7.692, 10.08], [6.217, 2.586, 6.282], [9.75, 4.507, 8.4], [9.177, 6.438, 14.053], [9.269, 3.171, 7.615], [0.504, 5.069, 7.533], [4.152, 6.164, 6.224], [0.719, 6.55, 5.371], [4.124, 9.285, 10.464], [3.755, 4.588, 6.454], [2.331, 3.759, 14.226], [2.544, 9.824, 8.529], [3.454, 4.271, 8.018], [6.578, 7.562, 18.186], [7.463, 6.754, 8.54], [6.098, 4.292, 12.0], [8.42, 5.334, 11.846], [3.888, 0.28, 6.534], [4.923, 3.544, 5.956], [3.163, 8.608, 9.396], [9.679, 10.195, 7.811], [1.606, 8.488, 20.577], [2.925, 3.316, 22.484], [0.199, 3.308, 22.678], [4.329, 8.557, 22.974], [2.957, 1.559, 24.434], [8.209, 1.559, 24.435], [10.55, 4.995, 19.018], [8.656, 9.434, 18.54], [0.193, 6.804, 22.683], [8.203, 5.058, 24.449], [3.947, 3.355, 18.715], [9.209, 3.302, 18.992], [0.912, 10.395, 19.134], [6.35, 10.315, 18.878], [9.576, 5.054, 22.974], [2.953, 5.056, 24.444], [0.518, 1.553, 24.493], [4.048, 6.946, 18.803], [2.916, 6.802, 22.486], [4.055, 5.074, 20.808], [8.166, 6.802, 22.488], [7.928, 6.822, 20.483], [8.176, 3.318, 22.488], [0.2, 10.302, 22.675], [9.264, 1.358, 20.683], [4.053, 8.57, 20.894], [1.667, 3.307, 24.066], [8.206, 8.555, 24.439], [9.026, 6.965, 18.672], [5.764, 8.562, 24.504], [5.124, 8.695, 19.221], [0.312, 10.471, 15.995], [10.091, 4.799, 17.026], [9.319, 5.203, 20.768], [4.329, 5.058, 22.973], [6.918, 3.31, 24.071], [5.445, 10.307, 22.682], [1.521, 5.043, 20.559], [1.554, 1.722, 20.67], [6.797, 5.164, 20.213], [9.323, 8.536, 20.84], [4.054, 1.589, 20.759], [0.328, 9.061, 14.457], [0.514, 8.556, 24.498], [7.759, 3.262, 20.369], [5.769, 1.558, 24.496], [9.581, 8.553, 22.971], [5.762, 5.058, 24.502], [7.787, 10.252, 20.374], [4.335, 1.56, 22.97], [2.954, 8.555, 24.441], [6.913, 6.807, 24.074], [5.45, 3.311, 22.681], [0.138, 1.752, 19.196], [5.442, 6.81, 22.687], [2.551, 10.378, 20.434], [2.923, 10.306, 22.485], [2.692, 6.729, 20.344], [0.149, 8.514, 19.154], [0.363, 8.848, 17.146], [1.666, 10.303, 24.066], [8.996, 0.499, 14.913], [8.175, 10.306, 22.486], [2.757, 3.401, 20.379], [0.511, 5.054, 24.5], [9.586, 1.554, 22.968], [6.916, 10.307, 24.068], [6.628, 3.062, 18.646], [1.148, 6.734, 18.735], [1.662, 6.802, 24.07], [6.706, 8.472, 20.634], [5.236, 1.513, 18.93], [1.345, 3.36, 18.709], [5.398, 5.063, 18.442], [2.898, 2.562, 16.466], [7.658, 4.01, 14.141], [0.749, 1.124, 13.834], [4.211, 4.971, 15.582], [4.926, 1.66, 16.987], [3.014, 9.085, 14.121], [4.938, 8.185, 14.781], [2.264, 6.536, 14.517], [1.106, 9.402, 11.883], [9.853, 3.75, 9.854], [9.718, 10.42, 13.107], [8.323, 3.14, 16.498], [2.267, 10.761, 15.824], [10.346, 1.568, 17.164], [6.506, 6.588, 15.068], [2.074, 2.172, 12.31], [6.753, 1.539, 20.643], [0.195, 6.821, 15.841], [3.791, 10.249, 18.869]]}, "run_times": ["melt and quench of 2 cells with the learned potential PET-MAD, 64 runs (165 atoms): 2,107 to 7,137 s each on 4 vCPUs (AMD EPYC, Intel Xeon).", "r²SCAN relaxation, 128 runs (165 atoms): 450 to 18,720 s each on 16 vCPUs (AMD EPYC, Intel Xeon).", "HSE06 single point, 4 runs (165 atoms): 809 to 3,202 s each on 16 vCPUs (AMD EPYC, Intel Xeon)."]}